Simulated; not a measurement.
{"formula": "CoIn3", "space_group": "P4_2/mnm", "property": "phonon-limited electrical resistivity", "method": {"name": "Harmonic phonons and their coupling to the electrons by linear response in r²SCAN, without spin–orbit coupling, and then the Boltzmann equation, whose result our own script scales to the converged plasma energy", "program": "dft", "known_error": "In our tests it gave 0.35 to 1.6 times the measured resistivities of 37 compounds, and typically 0.85 times."}, "notes": ["The mesh of phonons stands for a supercell 12 Å wide. The electrons' smearing of 0.4 eV, with which the phonons were calculated, can hide a weak charge-density wave. For the sums over the Fermi surface, the phonons and their coupling were interpolated onto a much denser mesh.", "The resistivity that is given without an axis is the inverse of the conductivity's mean over directions, the mean free path is a mean too, and the plasma energy a root mean square.", "In our tests on 20 superconductors, λ in r²SCAN was typically 1.5 times the value inferred from experiment."], "caution": "Some of these results are doubtful; see the notes after them.", "structure": {"cell": {"a": 6.808, "c": 7.074}, "sites": [["Co", "4f", 0.1529, 0.1529, 0], ["In", "4c", 0, 0.5, 0], ["In", "8j", 0.3458, 0.3458, 0.2581]], "relaxed_in": "r²SCAN", "starting_structure": "a measured one from the Crystallography Open Database"}, "values": {"resistivity_300K_microohm_cm": 44, "resistivity_by_axis_300K_microohm_cm": {"a": 47, "c": 39}, "resistivity_rise_300K_percent_per_K": 0.35, "resistivity_77K_microohm_cm": 8.5, "resistivity_of_8nm_wire_along_best_of_three_axes_300K_microohm_cm": 88, "current_weighted_mean_free_path_300K_nm": 11, "drude_lifetime_300K_fs": 22, "electronic_thermal_conductivity_by_wiedemann_franz_300K_W_per_m_K": 17, "plasma_energy_eV": 2.3, "plasma_energy_by_axis_eV": {"a": 2.2, "c": 2.4}, "root_mean_square_fermi_speed_1e6_m_per_s": 0.43, "states_of_both_spins_at_fermi_level_per_eV_per_atom": 0.22, "electron_phonon_coupling_lambda": 0.2, "transport_electron_phonon_coupling": 0.2, "phonon_energy_below_which_half_of_the_transport_coupling_lies_meV": 12, "phonon_energy_below_which_half_of_the_resistivity_at_77K_lies_meV": 9.7}, "ground_state": {"method": "r²SCAN", "program": "dft", "energy_above_hull_meV_per_atom": 0, "magnetic_order": "none"}, "notes_on_the_results": {"notes": ["In μΩ cm, the resistivity is 1207 times the transport coupling, λ_tr, over the square of the plasma energy in eV, times 0.98 for how fully 300 K excites the phonons, and times 0.94 for the rest: the current favours the states that scatter least, and the bands change within kT of the Fermi level. The rise with temperature and the value at 77 K are by Ziman's formula, which at 77 K lay 10 to 80% above the full Boltzmann equation in our tests.", "The wire is a square one along c, the best of three directions at right angles, whose walls scatter every electron diffusely. Wires in other directions may differ: in our two tests on cubic metals, they gave up to 7% more in NiAl, and about twice as much in ReO₃.", "The mean free path isn't scaled to the converged plasma energy, and its convergence with the mesh for the Fermi surface wasn't checked. With an eighth of the points on the mesh for the Fermi surface, the resistivity comes out 4% lower, and changes by up to 4% along single directions, and the wire's differs by 3%. The full mesh's density of states is within 3% of the converged one. The phonons' own mesh wasn't refined. At q = (0, 0, 0.5), q = (0.5, 0, 0) and q = (0.5, 0.5, 0.5) in the reciprocal axes of the cell that is given, where a distortion would double the primitive cell, the phonons are merely interpolated, so an instability there could be missed.", "The remaining notes are on the crystal's structure and ground state.", "Learned potentials relaxed some other structures of this formula and put them higher, and DFT didn't calculate them, so one may still be lower."]}, "run_times": {"this_property": ["r²SCAN single point, 2 runs (16 atoms): 7 s (36 k-points) and 35 s (250 k-points) on 4 vCPUs.", "r²SCAN relaxation (16 atoms, 128 k-points, 3 steps): 36 s on 4 vCPUs (Intel Xeon Platinum 8259CL).", "r²SCAN DFPT electron–phonon coupling with its ground state, Boltzmann resistivity and Eliashberg equations (16 atoms, 108 k-points, 4-point q-mesh, 2,048-point fine k- and q-mesh): 56 min on 60 vCPUs (AMD EPYC).", "Together these used 56 vCPU-hours."]}}